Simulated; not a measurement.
{"formula": "Cu2CdMnS4", "space_group": "I-42m", "property": "plasma frequency and Fermi velocity", "method": {"name": "r²SCAN", "program": "The DFT code and BoltzTraP2 26.3.1", "known_error": "In our tests on 28 metals, its plasma frequencies missed the measured ones by 13% in the median and were mostly too high, most of all in the magnets Fe and FeSn, at 1.7 and 2.6 times the measured."}, "notes": ["BoltzTraP2 interpolated the bands from 851 irreducible k-points. The sums over the Fermi surface are at 300 K, without spin–orbit coupling. The plasma frequency is Drude's, unscreened. All electrons are taken to have one mean free path λ, which isn't calculated. Correlations that make electrons heavier are left out.", "These are the figures of the magnetic order that is given, and can change much with that order.", "The remaining notes are on the crystal's structure and ground state.", "Without a U, r²SCAN can turn an insulating sulfide or selenide with moments into a metal, as r²SCAN did GaV₄S₈ in our tests, though most such metals had no gap in HSE06 either.", "r²SCAN can give a metal moments that are too large, or that the real one lacks, and can choose the wrong order."], "caution": "The crystal's structure or ground state is in some doubt; see the notes after the results.", "structure": {"cell": {"a": 5.445, "c": 10.659}, "sites": [["Cu", "4d", 0, 0.5, 0.25], ["Cd", "2a", 0, 0, 0], ["Mn", "2b", 0, 0, 0.5], ["S", "8i", 0.2304, 0.2304, 0.3634]], "relaxed_in": "r²SCAN", "starting_structure": "a calculated one from the Alexandria database"}, "values": {"plasma_frequency_eV": 2.18, "rms_fermi_velocity_1e5_m_per_s": 3.2, "resistivity_times_mean_free_path_1e-16_ohm_m2": 37.8, "lowest_plasma_frequency_eV": 2.04, "highest_plasma_frequency_eV": 2.45, "resistivity_times_mean_free_path_along_best_axis_1e-16_ohm_m2": 31.4, "resistivity_times_mean_free_path_along_worst_axis_1e-16_ohm_m2": 42.1, "spin_polarisation_of_current_percent": 100}, "ground_state": {"method": "r²SCAN", "program": "dft", "energy_above_hull_meV_per_atom": 38, "magnetic_order": "ferrimagnetic"}, "notes_on_the_results": {"notes": ["The plasma frequency is 2.04 eV in the ab plane and 2.45 along c, with a root mean square of 2.18.", "The resistivity times λ is 42.1 × 10⁻¹⁶ Ω m² in the ab plane and 31.4 along c, with a harmonic mean of 37.8.", "The mean plasma frequency is 2.18 eV for the majority spin and 0.00 eV for the minority spin, which add in squares. In these sums the two spins have 0.35 and 0.00 states per eV and atom. With one relaxation time, the current's spin polarisation is 100%, in favour of the majority spin.", "The remaining notes are on the crystal's structure and ground state.", "The Mn ions lie on a symmetry axis and, by a rough count from the net moment, may have their d level partly filled. Uniform strains that split it led to no clearly lower state, but no run started from a Jahn–Teller distortion that alternates from ion to ion. So r²SCAN could have missed a gap that needs such a distortion, or an order of the orbitals or charges."]}, "run_times": {"this_property": ["r²SCAN single point with band energies, 8 runs (8 atoms, 600 k-points, spin-polarised): from 16 s (bands at 50 k-points) to 74 s (bands at 320 k-points) on 16 vCPUs (Intel Xeon), summing to 6.2 min.", "BoltzTraP2, band interpolation and Boltzmann transport, 4 runs (8 atoms, 9 bands): from 4 s (50 irreducible k-points) to 11 s (851 irreducible k-points) on 4 vCPUs (AMD EPYC), summing to 25 s.", "Together these used 1.7 vCPU-hours."]}}